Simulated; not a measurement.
{"material": "amorphous SiO₂/largely crystalline HfO₂ with an oxide layer of 50% B and 50% Mg", "family": "dipole layers between amorphous silica and largely crystalline hafnia", "design": {"dopant": "Mg", "codopant": "B", "share": 50}, "added_cations_1e14_per_cm2": {"B": 3.63, "Mg": 3.63}, "method": "Learned potentials made this structure. NEP89 quenched the two films, and PET-MAD relaxed them, and then, with every mass set to 25 u, melted the middle of the stack at 5000 K, held it at 3200 K for 4.5 ps, cooled it to 1400 K in 9 ps and then to 100 K, and relaxed it. r²SCAN at 500 eV (PAW, Γ point, dipole correction) then relaxed it for up to 12 steps, towards 0.12 eV/Å. Atoms tagged 0 stayed where the potentials put them, and those tagged 2 moved as one body. The undoped stacks' and crystalline oxides' values were calculated beforehand in the DFT code, with the same PAW files. A threshold shift is the vacuum step of a blank, which is the same stack with a layer of HfO₂, less this stack's.", "check_against_measurements": "This method missed its check: for six elements, differences between mean shifts were 0.32 V off, where 0.25 was allowed and predicting no change gives 0.44. That supports a large change's direction, and not its size. The other quantities are unchecked.", "limits": "There is no silicon channel, gate metal or fixed charge, and the layer was put at the interface by hand. The potentials have no explicit long-range electrostatics. PET-MAD's energies favour large dipoles more than r²SCAN's do, so it probably exaggerates differences between layers. The slab's free faces can set its gap. The melt's height is fixed by an assumed volume for each oxide, which the added thickness mostly repeats.", "note": "This is one small glass. Its step scatters from glass to glass by 0.6 to 1.2 V, depending on the layer, so only the mean of many is a prediction. A state's shares are as the DFT code divides it among the atoms, and another division would give other shares.", "zero_of_the_shifts": "The blank only adds HfO₂ to HfO₂, which should shift nothing, yet its vacuum step lies 0.26 ± 0.05 V from that of the stack with no layer, for an unknown cause. So the zero of these shifts is unsure by about that much, and those from the blank were mostly more negative than the measured ones. This layer's mean shift is negative from the blank and positive from the stack with no layer, so the calculation doesn't show which way it moves a threshold.", "threshold_shift_of_all_cells_V": {"mean": -0.23, "standard_error": 0.079, "cells": 127, "mean_from_the_stack_with_no_layer": 0.039}, "r2SCAN": {"vacuum_step_hafnia_less_silica_eV": -0.848, "slab_gap_eV": 4.519, "highest_filled_state_shares": {"O": 0.95, "Si": 0.0, "Hf": 0.05, "B": 0.0, "Mg": 0.0}, "lowest_empty_state_shares": {"O": 0.4, "Si": 0.0, "Hf": 0.6, "B": 0.0, "Mg": 0.0}, "threshold_shift_V": -0.77, "largest_force_left_eV_per_angstrom": 0.086, "dopants": {"B": {"effective_coordination_number": 2.94, "oxygen_bond_angstrom": 1.376, "share_of_its_oxygens_on_Si": 0.4, "share_of_its_oxygens_on_Hf": 0.4}, "Mg": {"effective_coordination_number": 4.12, "oxygen_bond_angstrom": 2.024, "share_of_its_oxygens_on_Si": 0.29, "share_of_its_oxygens_on_Hf": 0.71}}, "Si_O_Si_bridges": 43, "oxygens_on_one_Si": 10, "O_O_bonds": 0}, "structure_from_the_learned_potentials": {"cell_angstrom": [10.5, 10.5, 29.0], "elements": "O O O O O O Si Si O Si Si O Si Si O O O Si O O O O O Si O Si O O O O O O Si O O Si Si Si O Si O O O O Si O O O Si O O Si Si Si O Si O O O Si O Si O O O Si O O O Si O O O Hf O Hf O O Hf O O O O O Hf Hf O O O O O O Hf O Hf O O O O Hf O O O O O O Hf Hf Hf Hf O O Hf O O O Hf Hf O O O Hf O O O Hf Hf Hf O Hf O O O Hf Hf O O Hf O O O O O Hf O O B O O O O Mg B O O B B O Mg Mg Mg O", "tags": "010010110101110000001111100001100101110110010101000011100010001111111111211221122212122212112112111122211112121122222122212122222121121112112111111111111111111111", "positions_angstrom": [[6.141, 8.973, 7.689], [0.002, 3.856, 12.563], [9.391, 1.949, 9.449], [10.166, 5.298, 6.643], [0.821, 7.853, 10.374], [6.963, 2.756, 8.802], [8.358, 3.185, 9.576], [2.479, 8.025, 15.355], [1.742, 6.793, 5.871], [4.752, 8.826, 10.78], [8.683, 5.002, 7.249], [8.558, 0.013, 11.418], [9.528, 2.657, 12.177], [3.799, 9.696, 13.456], [5.403, 3.307, 6.844], [3.148, 7.397, 8.048], [1.824, 9.548, 8.372], [3.17, 6.574, 6.643], [3.683, 3.306, 8.822], [4.172, 9.455, 9.439], [6.018, 9.752, 11.199], [7.205, 2.349, 15.484], [9.357, 6.372, 11.516], [3.67, 3.436, 10.452], [4.998, 7.298, 10.441], [0.199, 6.823, 6.394], [8.494, 9.266, 6.965], [4.538, 7.1, 5.915], [6.724, 8.22, 5.394], [4.493, 2.228, 11.154], [4.346, 3.138, 13.772], [7.877, 6.436, 7.028], [0.592, 8.653, 8.959], [2.182, 3.449, 11.083], [10.077, 9.801, 9.443], [9.698, 0.623, 10.364], [0.333, 7.012, 11.689], [7.493, 9.647, 10.581], [7.638, 0.006, 9.204], [7.831, 6.933, 11.607], [7.845, 8.095, 10.421], [3.407, 5.007, 6.895], [8.854, 4.558, 8.823], [2.221, 4.181, 13.7], [5.357, 8.448, 6.332], [1.469, 5.864, 11.813], [4.016, 9.436, 6.674], [3.593, 0.776, 13.118], [8.147, 7.855, 6.183], [7.968, 3.675, 6.564], [6.979, 1.038, 6.856], [7.304, 10.127, 7.677], [4.65, 1.921, 12.725], [5.451, 5.783, 10.292], [7.901, 0.126, 14.699], [4.506, 4.257, 7.811], [0.11, 7.644, 7.796], [5.345, 5.358, 8.724], [7.318, 7.556, 12.996], [3.329, 9.028, 8.123], [9.567, 7.525, 5.415], [6.842, 2.643, 7.192], [8.341, 3.26, 11.204], [2.903, 9.147, 16.508], [3.84, 8.879, 12.074], [7.38, 1.533, 14.073], [4.389, 4.788, 10.996], [2.496, 9.06, 14.107], [6.903, 5.714, 10.99], [1.492, 4.333, 12.253], [0.295, 7.752, 13.142], [10.483, 1.46, 11.556], [10.336, 3.549, 23.604], [3.094, 9.002, 18.486], [3.683, 7.152, 18.688], [10.335, 10.239, 22.079], [5.085, 9.121, 21.791], [1.305, 8.168, 18.936], [5.081, 5.863, 19.451], [5.084, 6.399, 21.592], [5.086, 3.87, 21.782], [6.833, 3.55, 23.602], [3.468, 2.29, 19.608], [8.585, 9.124, 21.786], [5.052, 1.159, 19.332], [6.835, 4.988, 22.072], [10.337, 6.355, 23.544], [10.333, 1.106, 23.556], [6.649, 2.408, 19.287], [1.584, 9.12, 21.787], [8.733, 5.467, 17.589], [1.23, 5.436, 17.665], [1.584, 7.647, 23.176], [3.322, 10.312, 19.977], [10.395, 3.987, 17.727], [8.586, 3.874, 21.79], [10.253, 3.052, 15.998], [1.81, 2.87, 17.677], [6.444, 5.008, 15.831], [7.082, 9.07, 18.164], [5.093, 1.148, 21.595], [8.585, 6.402, 21.589], [3.332, 8.795, 23.606], [6.956, 10.385, 19.852], [6.49, 7.34, 18.941], [1.604, 0.2, 17.991], [6.464, 3.235, 17.279], [1.585, 2.4, 23.18], [8.456, 6.362, 19.464], [5.084, 7.648, 23.179], [9.427, 6.558, 14.74], [6.936, 5.101, 19.993], [10.337, 4.986, 22.073], [3.336, 6.353, 23.548], [1.589, 6.397, 21.59], [10.333, 8.797, 23.603], [3.335, 10.234, 22.078], [9.121, 1.446, 16.122], [6.834, 6.356, 23.547], [6.835, 8.798, 23.604], [8.586, 1.154, 21.595], [1.638, 1.598, 19.534], [1.587, 3.867, 21.786], [3.48, 6.802, 15.402], [3.336, 3.547, 23.603], [3.336, 4.985, 22.073], [8.584, 7.652, 23.174], [5.086, 2.402, 23.177], [3.338, 1.105, 23.547], [8.566, 1.43, 19.446], [1.581, 1.147, 21.598], [7.19, 8.144, 16.235], [8.868, 8.169, 18.727], [6.835, 10.24, 22.08], [7.913, 6.305, 15.95], [10.277, 0.166, 19.968], [3.262, 5.102, 20.03], [8.585, 2.401, 23.181], [5.081, 9.834, 17.998], [8.475, 2.703, 17.708], [6.839, 1.107, 23.555], [10.28, 5.439, 19.872], [5.142, 1.77, 17.251], [1.701, 6.243, 19.353], [6.188, 1.531, 13.023], [5.092, 4.63, 17.91], [3.218, 3.606, 14.366], [10.384, 2.671, 19.359], [3.17, 3.62, 15.784], [0.894, 7.612, 15.458], [2.553, 1.313, 16.068], [6.9, 8.933, 14.33], [2.51, 2.645, 16.554], [8.611, 0.164, 17.755], [8.769, 2.186, 13.529], [0.032, 7.304, 14.426], [1.489, 0.529, 16.628], [0.32, 0.295, 16.035], [4.415, 5.39, 16.208], [10.35, 9.421, 18.465], [4.436, 0.148, 16.206], [5.053, 9.684, 14.506]]}, "structure_after_r2SCAN": {"cell_angstrom": [10.5, 10.5, 29.0], "elements": "O O O O O O Si Si O Si Si O Si Si O O O Si O O O O O Si O Si O O O O O O Si O O Si Si Si O Si O O O O Si O O O Si O O Si Si Si O Si O O O Si O Si O O O Si O O O Si O O O Hf O Hf O O Hf O O O O O Hf Hf O O O O O O Hf O Hf O O O O Hf O O O O O O Hf Hf Hf Hf O O Hf O O O Hf Hf O O O Hf O O O Hf Hf Hf O Hf O O O Hf Hf O O Hf O O O O O Hf O O B O O O O Mg B O O B B O Mg Mg Mg O", "tags": "010010110101110000001111100001100101110110010101000011100010001111111111211221122212122212112112111122211112121122222122212122222121121112112111111111111111111111", "positions_angstrom": [[6.141, 8.973, 7.689], [0.046, 3.821, 12.551], [9.391, 1.949, 9.449], [10.166, 5.298, 6.643], [0.858, 7.842, 10.354], [6.963, 2.756, 8.802], [8.359, 3.185, 9.58], [2.606, 7.858, 15.272], [1.742, 6.793, 5.871], [4.773, 8.778, 10.751], [8.683, 5.002, 7.249], [8.568, -0.008, 11.409], [9.556, 2.638, 12.169], [3.856, 9.596, 13.412], [5.403, 3.307, 6.844], [3.148, 7.397, 8.048], [1.824, 9.548, 8.372], [3.17, 6.574, 6.643], [3.683, 3.306, 8.822], [4.172, 9.455, 9.439], [6.036, 9.699, 11.182], [7.244, 2.156, 15.461], [9.415, 6.32, 11.434], [3.724, 3.384, 10.451], [5.057, 7.27, 10.378], [0.199, 6.823, 6.394], [8.494, 9.266, 6.965], [4.538, 7.1, 5.915], [6.724, 8.22, 5.394], [4.592, 2.171, 11.086], [4.356, 3.03, 13.678], [7.877, 6.436, 7.028], [0.592, 8.653, 8.959], [2.25, 3.338, 11.109], [10.077, 9.801, 9.443], [9.699, 0.618, 10.36], [0.396, 6.936, 11.632], [7.513, 9.617, 10.569], [7.638, 0.006, 9.204], [7.893, 6.879, 11.556], [7.89, 8.072, 10.398], [3.407, 5.007, 6.895], [8.854, 4.558, 8.823], [2.273, 4.155, 13.679], [5.357, 8.448, 6.332], [1.525, 5.774, 11.691], [4.016, 9.436, 6.674], [3.662, 0.658, 13.002], [8.147, 7.855, 6.183], [7.968, 3.675, 6.564], [6.979, 1.038, 6.856], [7.304, 10.127, 7.677], [4.714, 1.819, 12.653], [5.481, 5.748, 10.29], [7.991, -0.008, 14.585], [4.506, 4.257, 7.811], [0.11, 7.644, 7.796], [5.345, 5.358, 8.724], [7.397, 7.461, 12.96], [3.329, 9.028, 8.123], [9.567, 7.525, 5.415], [6.842, 2.643, 7.192], [8.36, 3.251, 11.21], [3.035, 8.935, 16.453], [3.883, 8.737, 12.058], [7.44, 1.412, 14.02], [4.43, 4.746, 11.001], [2.557, 8.969, 14.083], [6.945, 5.671, 10.951], [1.546, 4.27, 12.23], [0.391, 7.618, 13.107], [10.503, 1.438, 11.54], [10.419, 3.34, 23.535], [3.174, 8.795, 18.425], [3.778, 6.964, 18.636], [10.418, 10.031, 22.01], [5.168, 8.912, 21.723], [1.389, 7.97, 18.878], [5.163, 5.66, 19.385], [5.167, 6.19, 21.523], [5.168, 3.661, 21.713], [6.916, 3.341, 23.533], [3.556, 2.083, 19.55], [8.668, 8.916, 21.717], [5.136, 0.953, 19.281], [6.918, 4.779, 22.004], [10.42, 6.147, 23.475], [10.416, 0.897, 23.487], [6.739, 2.193, 19.231], [1.667, 8.911, 21.718], [8.818, 5.282, 17.518], [1.32, 5.238, 17.606], [1.667, 7.438, 23.107], [3.398, 10.11, 19.911], [10.484, 3.789, 17.678], [8.669, 3.666, 21.721], [10.337, 2.864, 15.94], [1.898, 2.662, 17.616], [6.562, 4.834, 15.738], [7.17, 8.866, 18.126], [5.175, 0.94, 21.526], [8.668, 6.193, 21.521], [3.415, 8.587, 23.537], [7.046, 10.172, 19.795], [6.581, 7.14, 18.887], [1.682, -0.006, 17.9], [6.549, 3.044, 17.25], [1.668, 2.192, 23.112], [8.539, 6.159, 19.398], [5.167, 7.44, 23.11], [9.547, 6.384, 14.687], [7.019, 4.893, 19.919], [10.42, 4.777, 22.004], [3.418, 6.144, 23.479], [1.672, 6.188, 21.521], [10.416, 8.588, 23.534], [3.418, 10.025, 22.009], [9.206, 1.257, 16.051], [6.917, 6.147, 23.478], [6.918, 8.589, 23.536], [8.669, 0.946, 21.526], [1.734, 1.377, 19.465], [1.67, 3.659, 21.717], [3.633, 6.651, 15.257], [3.419, 3.338, 23.534], [3.419, 4.777, 22.004], [8.667, 7.443, 23.106], [5.169, 2.193, 23.108], [3.42, 0.896, 23.478], [8.668, 1.223, 19.379], [1.664, 0.939, 21.529], [7.296, 7.965, 16.18], [8.954, 7.973, 18.69], [6.918, 10.031, 22.011], [8.014, 6.128, 15.877], [10.363, -0.05, 19.896], [3.349, 4.903, 19.96], [8.668, 2.193, 23.112], [5.175, 9.651, 17.948], [8.571, 2.506, 17.651], [6.922, 0.898, 23.486], [10.365, 5.225, 19.803], [5.198, 1.61, 17.207], [1.787, 6.046, 19.289], [6.249, 1.44, 12.971], [5.191, 4.47, 17.814], [3.249, 3.497, 14.307], [10.473, 2.451, 19.298], [3.23, 3.453, 15.72], [1.038, 7.401, 15.397], [2.642, 1.13, 15.993], [6.973, 8.803, 14.309], [2.599, 2.459, 16.489], [8.696, -0.037, 17.677], [8.805, 2.135, 13.51], [0.151, 7.128, 14.381], [1.569, 0.354, 16.547], [0.405, 0.132, 15.942], [4.555, 5.23, 16.093], [10.434, 9.21, 18.397], [4.516, -0.02, 16.176], [5.12, 9.588, 14.45]]}, "run_times": ["melt and quench of 2 cells with the learned potential PET-MAD, 64 runs (162 atoms): 2,674 to 4,575 s each on 4 vCPUs (AMD EPYC, Intel Xeon).", "r²SCAN relaxation, 128 runs (162 atoms): 99 to 1,332 s each on 16 vCPUs (AMD EPYC, Intel Xeon).", "HSE06 single point, 4 runs (162 atoms): 365 to 832 s each on 16 vCPUs (AMD EPYC, Intel Xeon)."]}